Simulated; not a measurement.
{"formula": "Mg4TeSe2S", "space_group": "P-4m2", "property": "point defect", "of": {"defect": "N on S's site"}, "method": {"name": "HSE06 supercell at one k-point, with the atoms held where r²SCAN+rVV10 left them after a search in PBEsol, and corrected for its size", "program": "VASP 6.6.1, with our DFT code for the band gap and the permittivities, and pydefect 0.10.1 for the correction", "known_error": "Only two deep acceptors' levels were checked, which were 0.06 and 0.13 eV deeper than measured; it binds localised holes less deeply than our study in r²SCAN, by up to 2 eV in the widest gaps."}, "notes": ["Charges from +1 to −1 were calculated, in a supercell of 48 atoms whose images lie 9.5 Å apart. There, at one mean-value k-point, away from Γ, VASP relaxed nine defect structures with PBEsol, and then, with r²SCAN+rVV10, the best at each charge that the defect held. A relaxation stops, often at its first step in the second functional, once it is predicted to gain under 4 meV more in the first or 8 meV in the second, and that gain is counted. One that runs out of steps may have up to 50 meV left. The size correction (after Kumagai and Oba) uses a static permittivity of 6.8 to 6.9 by axis.", "Only the nearest neighbours are listed, so longer bonds may be left out.", "The remaining notes are on the crystal's structure and ground state.", "The gap in r²SCAN+rVV10 is typically 20 to 30% too narrow, by our tests."], "caution": "Some of these results are doubtful; see the notes after them.", "values": {"host_band_gap_eV": 2.86, "stable_charges": [0, -1], "further_charges_may_be_stable": true, "transition_levels": [{"charges": "0/-1", "above_valence_band_eV": null, "below_conduction_band_eV": null}]}, "structure": {"cell": {"a": 4.259, "c": 11.794}, "sites": [["Mg", "2g", 0, 0.5, 0.1467], ["Mg", "2g", 0, 0.5, 0.6077], ["Te", "1a", 0, 0, 0], ["Se", "2f", 0.5, 0.5, 0.2702], ["S", "1d", 0, 0, 0.5]], "relaxed_in": "r²SCAN+rVV10", "starting_structure": "a calculated one, made by putting other elements into a structure from the Materials Project or the Crystallography Open Database and relaxing it with the learned potential PET-OMat"}, "ground_state": {"method": "r²SCAN+rVV10", "program": "our DFT code", "energy_above_hull_meV_per_atom": 48, "magnetic_order": "none"}, "notes_on_the_results": {"notes": ["VASP then ran HSE06 on two of the defect's structures and on the perfect cell, with the atoms held. Those are the states that were stable in r²SCAN or might become so, and the hybrid hasn't tested any other charge. The valence-band top is the perfect cell's highest level, moved by r²SCAN's step from its k-point to the true top, and the gap of 2.9 eV is HSE06's by our DFT code. These values leave out spin–orbit coupling, which narrows the ground state's gap by 0.05 eV.", "As the Fermi level rises through the gap, the defect's charge goes from 0 to −1. (0/−1) isn't settled: at a charge of 0, the study in r²SCAN, with self-interaction taken out, traps its hole, and the hybrid binds it less than that study does, and by under 0.6 eV if at all, on a structure from that study. It isn't known whether the defect can turn positive.", "Counting from the valence-band top, the study from r²SCAN+rVV10's energies, in the same gap, has (0/−1) at 0.62 eV. That study's energy at a charge of 0 isn't plain r²SCAN's, whose self-interaction tends to spread a carrier. The trapped hole's energy is taken from its orbital, as calculated in the same structure without that carrier.", "At a charge of −1, it has 4 Mg at 2.04 Å, where S had 4 Mg at 2.48 Å.", "With self-interaction taken out, the study in r²SCAN traps a hole 0.62 eV from the valence-band top, at a charge of 0. Methods can differ by half an eV or more on such a carrier, even on one structure.", "These further numbers aren't settled. A state at a charge of 0 isn't counted, since a carrier is bound less than in r²SCAN with its self-interaction taken out. If it is counted, then by HSE06's own states, at 0 and −1, (0/−1) lies 0.29 eV above the valence-band top.", "No starting structure put a second hole into the first one's distortion, so a state with two may lie lower than any here, which would deepen its level or add one.", "HSE06 often makes so wide a gap too narrow, by a few tenths of an eV or, in the widest, by over 2 eV, so levels may lie further from one edge or both than is given, and one just inside the true gap may be missed."]}, "run_times": {"this_property": ["Our DFT code, r²SCAN single point, 2 runs (8 atoms): 8 s (50 k-points) and 14 s (196 k-points) on 4 vCPUs (AMD EPYC).", "Our DFT code, r²SCAN single point with band energies, 2 runs (8 atoms, 50 k-points): 8 s (bands at 11 k-points) and 14 s (bands at 41 k-points) on 4 vCPUs (AMD EPYC).", "Our DFT code, HSE06 single point with band energies (8 atoms, 50 k-points, bands at 3 k-points): 52 s on 16 vCPUs (AMD EPYC).", "Our DFT code, r²SCAN single point with band energies (8 atoms, 147 k-points, bands at 4 k-points): 11 s on 4 vCPUs (AMD EPYC).", "Our DFT code, r²SCAN DFPT Γ-point phonons, permittivity and Born charges with their ground state (8 atoms, 100 k-points, further k-points of its own for the field's response): 35 s on 16 vCPUs (AMD EPYC).", "pydefect, finite-size charge corrections, 13 runs: 2 to 4 s each on 4 vCPUs, summing to 38 s.", "Its runs, timed or not, include those on the perfect crystal, and the semilocal search for the defect's structures."]}}